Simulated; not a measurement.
{"film": "amorphous In–Ga–Zn oxide (In:Ga:Zn = 3:1:2)", "defect": "one added H", "method": "Plane-wave PAW DFT in VASP 6.6.1, with the potentials In_d, Ga_d_GW, Zn, O and H, at 450 eV, in a periodic amorphous cell of about 72 metal atoms, made self-consistent at the one k-point (¼, ¼, ¼). Each run begins with a rough one in PBEsol, which in a charged cell gives a BRMIX warning, as it starts from neutral atoms. Every run is a single point at a structure that r²SCAN relaxed in our DFT code, in a cell that a learned potential had quenched. A defect's structure is a minimum from a search about one site. It needn't be the lowest there, nor its charge the stable one. The cell has one defect for about 100 O, and a uniform background cancels any charge. Its O are matched to the perfect film's by the least movement, which also names any vacant site, and a distance from the defect is from the nearest of that site and its H. r²SCAN and LAK are meta-GGAs, and HSE06 is a screened hybrid. A quadrupole coupling, as NMR sees it, is C_Q = eQV_zz/h, where V_zz is the largest principal value in size of the electric field gradient at the nucleus, with the atoms at rest and no spin. η is that tensor's asymmetry, from 0 to 1, and near 1 the sign of C_Q means little. Q is 2.85783 for ²H, −25.58 for ¹⁷O, 772 for ¹¹⁵In, 107 for ⁷¹Ga and 122 for ⁶⁷Zn, in mb (Pyykkö, Mol. Phys. 116, 1328, 2018), the last good to 8%. The cores are frozen, so their polarisation is left out. The atoms described are any H, any hydroxyl's O, the nearest metal to any H on metal and, where electrons are trapped, the nearby metal or pair of metals whose spheres gain most s electrons in r²SCAN. Beside an H, those must also match the metals that hold the electrons in our DFT code. If that leaves no O or no metal, the most changed one is added, which is that within 4 Å whose 1s level the defect moves most, up or down. In, Ga and Zn count as bonded to O within 2.65, 2.35 and 2.5 Å, and to H within 2.45, 2.2 and 2.25, and H to O within 1.3.", "film's_making": "The film is modelled by 7 cubic, periodic and stoichiometric cells of 168 atoms, with no surface and no hydrogen of their own. A learned potential cooled each from a melt, at 10 K/ps from 1,900 to 700 K, at no pressure. 1 more of this film's cells was dropped for beginning to crystallise. r²SCAN relaxed the cells to zero pressure, though a cube keeps a shear stress of about 1 GPa, and aged them: it put a vacancy (neutral, and +2) or a proton at each O, or a hydride beside each metal atom, relaxed, undid that and relaxed again, and kept any form that was over 0.04 eV lower with no O–O or metal–metal bond. A wider search can still find lower ones. A sputtered or ALD film isn't made so, and its structure may differ.", "known_errors": "Against PySCF's r²SCAN with all electrons in 11 small molecules, the gradients at In, Ga and Zn were on average 10 to 12% too small with the usual potentials, and 2 to 4% with semicore ones, which free the next s and p shells. With either they were about 4% too small at O, and 3% too large at H. In four cells of amorphous InGaZnO₄, semicore potentials raised In's by 10%, Ga's by 9% and Zn's by 4%. No value here is corrected for that. In five defects' cells with the usual potentials, a cutoff of 600 eV or four k-points moved an element's in r²SCAN by under 1% on average. No larger cell was tried, and no second code has repeated a film.", "lab_check": "Against seven measured couplings of Zn, Ga and O in crystalline oxides and hydroxides, r²SCAN's median miss was 20%, which misses our bar of 15%, LAK's 20% and HSE06's 18%. r²SCAN's were 20 to 26% too small at three Ga, 43% at the one Zn, and up to 17% too large at three O. With semicore potentials, which we tried afterwards, its median miss was 18%. We found none at In or H, or in a film.", "series": "Quadrupole couplings: added H atoms in amorphous In–Ga–Zn oxide (In:Ga:Zn = 3:1:2)", "cell": {"name": "cell 2, site 145", "atoms_with_no_defect": "In36 Ga12 Zn24 O96", "side_Å": 12.87, "film's_density_g/cm³": 6.19}, "charge": "−1", "hydrogen_is": "a hydroxyl", "atoms_within_4_Å_of_the_defect_or_described_below,_by_their_numbers_in_this_cell,_xyz_in_Å": "H 168: 0.00 0.00 0.00; O 159: 0.27 -0.18 -0.92; Ga 41: 1.07 -1.89 -0.90; In 8: 1.46 -0.37 2.09; In 9: 0.77 1.58 -2.00; O 137: -0.38 -2.97 -0.60; O 158: -2.16 -1.62 1.65; Zn 52: -2.66 0.79 -1.80; O 108: -3.27 0.52 -0.07; O 96: -1.84 1.27 2.50; O 76: 2.71 -1.98 -0.08; O 145: 1.34 3.05 -0.71; O 147: -1.26 1.68 -2.71; O 84: -2.51 -1.18 -2.16; In 14: -3.25 -1.51 -0.13; In 16: -0.88 -3.20 1.51; Zn 51: -0.19 2.07 3.01; O 81: 2.70 0.70 -2.46; O 127: 2.91 1.33 1.97; Ga 44: -2.57 -0.35 2.90; O 75: 1.82 -2.48 -2.52", "about_this_form": ["In r²SCAN this form's highest filled level lies over the conduction edge or within 0.3 eV of it, so in a larger cell the band may take its electrons.", "Its H is bonded as at charge +1, and metals nearby trap the two further electrons. Except in Ga-rich films with no In, such forms nearly always lie over their site's form at +1 in HSE06, even with the Fermi level at the conduction edge."], "nuclei": [{"nucleus": "²H of atom 168", "is": "a hydroxyl's H", "neighbours_(and_how_many_O_each_metal_has)": "nearest O at 0.977 and 3.05 Å; its O has Ga at 1.89 Å (4 O), In at 2.13 Å (5 O)", "C_Q_MHz": {"r²SCAN": 0.267, "LAK": 0.265, "HSE06": 0.267}, "η": {"r²SCAN": 0.1, "LAK": 0.1, "HSE06": 0.1}}, {"nucleus": "¹⁷O of atom 159", "is": "a hydroxyl's O", "neighbours_(and_how_many_O_each_metal_has)": "Ga at 1.89 Å (4 O), In at 2.13 Å (5 O); H at 0.977 Å", "from_the_defect_Å": 0.98, "in_the_perfect_film": "Ga at 1.86 Å (4 O), In at 2.19 Å (5 O), In at 2.23 Å (5 O)", "moved_from_there_Å": 0.88, "in_the_perfect_film_in_r²SCAN": {"C_Q_MHz": 6.77, "η": 0.45}, "C_Q_MHz": {"r²SCAN": 7.74, "LAK": 7.52, "HSE06": 7.88}, "η": {"r²SCAN": 0.69, "LAK": 0.78, "HSE06": 0.64}}, {"nucleus": "¹¹⁵In of atom 8", "is": "a metal with a share of the trapped electrons", "neighbours": "O at 2.17, 2.19 and 2.24 Å; nearest metal Zn at 3.09 Å", "from_the_defect_Å": 2.58, "in_the_perfect_film": "O at 2.16, 2.18, 2.20, 2.23 and 2.36 Å; nearest metal Ga at 3.04 Å", "moved_from_there_Å": 0.28, "s_electrons_gained_in_r²SCAN": 0.27, "in_the_perfect_film_in_r²SCAN": {"C_Q_MHz": 122, "η": 0.48}, "C_Q_MHz": {"r²SCAN": -223, "LAK": -238, "HSE06": -245}, "η": {"r²SCAN": 0.61, "LAK": 0.55, "HSE06": 0.57}}], "other_atoms_within_4_Å": {"columns": "the atom (and its neighbours), its distance from the defect in Å, C_Q in MHz in the perfect film in r²SCAN, the same here in r²SCAN, LAK and HSE06, and η here in r²SCAN", "rows": ["Ga 41 (4 O) 2.35 27.6 -18.3 -18.4 -19.0 0.69", "In 9 (5 O) 2.66 -110 98 96 103 0.62", "O 137 (In2Ga) 3.05 4.48 4.51 4.21 4.71 0.21", "O 158 (In2Ga) 3.16 5.73 5.75 5.34 6.03 0.65", "Zn 52 (4 O) 3.31 -30.4 -29.7 -29.8 -30.9 0.76", "O 108 (In2Zn) 3.31 3.38 4.22 3.79 4.49 0.57", "O 96 (InGaZn) 3.35 5.08 5.02 4.66 5.27 0.61", "O 76 (In2Ga) 3.36 4.48 -4.62 -4.29 -4.83 0.85", "O 145 (In2Ga) 3.41 5.09 5.12 4.69 5.42 0.18", "O 147 (In2Zn2) 3.43 -3.25 2.00 1.88 2.15 0.61", "O 84 (In2Zn2) 3.52 4.01 3.94 3.61 4.14 0.17", "In 14 (5 O) 3.59 -183 -209 -209 -220 0.38", "In 16 (5 O) 3.65 168 180 179 191 0.34", "Zn 51 (4 O) 3.66 25.3 24.2 24.5 24.7 0.41", "O 81 (In3Zn) 3.72 4.10 4.14 3.83 4.35 0.24", "O 127 (In3) 3.76 5.97 5.82 5.31 6.09 0.52", "Ga 44 (4 O) 3.89 11.2 11.5 11.5 11.9 0.29", "O 75 (In3Ga) 3.98 2.38 2.59 2.53 2.62 0.57"]}, "run_times": ["r²SCAN ground state, with core levels and field gradients, in VASP, 2 runs (168 to 169 atoms): 549 to 809 s each on 16 vCPUs (AMD EPYC).", "LAK ground state, with core levels and field gradients, in VASP (169 atoms): 990 s on 16 vCPUs (AMD EPYC).", "HSE06 ground state, with core levels and field gradients, in VASP (169 atoms): 3,133 s on 16 vCPUs (AMD EPYC)."]}